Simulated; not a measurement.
{"formula": "AgCuPuO5", "space_group": "C2/c", "property": "Bader charges", "method": {"name": "r²SCAN+U (U = 3 eV on Cu), with Bader's analysis of the density", "program": "our DFT code", "known_error": "In our tests on over 100 crystals, our DFT code's and VASP's mean charges of an element differed by 0.01 e in the median, and by about 0.3 e at most, in perchlorates, where our DFT code's match a calculation with all the electrons."}, "notes": ["Sites are numbered by element in the order of the structure's list, and are given only where an element's atoms differ by 0.05 e or more.", "A Bader charge is not an oxidation state: in a salt it's usually smaller, and in an alloy it also counts how the atoms share the space.", "Our own script averages the atoms' charges, and gives any maximum of the density on a bond between two like atoms of a non-metal or metalloid to those atoms.", "The values leave out spin–orbit coupling.", "The remaining notes are on the crystal's structure and ground state.", "A partly filled 5f shell has several states in r²SCAN, and a calculation can end in one that is up to 0.1 eV per atom above the lowest, with another gap and another ranking of the magnetic orders.", "r²SCAN puts the filled 5f levels of plutonium too high and the empty ones too low, so the real gap may be much wider than r²SCAN's, as it was by 1.5 to 2 eV in our tests of three dioxides.", "r²SCAN+U can choose the wrong magnetic order, or give one to a crystal that really has none.", "Where Cu is beyond divalent, the gap and the moments can be false: r²SCAN with a U gave both to LaCuO₃, whose films are paramagnetic metals (Wang et al., arXiv:2504.07369, 2025)."], "caution": "The crystal's structure or ground state is in some doubt; see the notes after the results.", "values": {"mean_charges_e": {"Ag": 0.81, "Cu": 1.24, "Pu": 2.76, "O": -0.96}, "charges_of_unlike_sites_e": {"O1": -0.99, "O2": -0.91, "O3": -1.0}, "mean_basin_volumes_Å3": {"Ag": 21.3, "Cu": 11.4, "Pu": 13.1, "O": 13.8}}, "structure": {"cell": {"a": 7.212, "b": 10.045, "c": 6.968, "beta": 114.17}, "sites": [["Ag", "4e", 0, 0.0689, 0.25], ["Cu", "4e", 0, 0.4705, 0.25], ["Pu", "4c", 0.25, 0.25, 0], ["O", "4e", 0, 0.8394, 0.25], ["O", "8f", 0.0786, 0.3309, 0.1062], ["O", "8f", 0.2294, 0.4145, 0.8174]], "relaxed_in": "r²SCAN+U (U = 3 eV on Cu)", "starting_structure": "a calculated one from the Alexandria database"}, "ground_state": {"method": "r²SCAN+U", "program": "our DFT code", "energy_above_hull_meV_per_atom": 124, "magnetic_order": "antiferromagnetic"}, "notes_on_the_results": {"notes": ["The remaining notes are on the crystal's structure and ground state.", "The ground state's moments on plutonium are the spins alone, without the orbital moments that spin–orbit coupling brings. The real moments on plutonium, and their order, may be quite different, or they may vanish.", "The ground state's band edges weren't searched for again with spin–orbit coupling, so its gap with that may be too wide."]}, "run_times": {"this_property": ["Our DFT code, r²SCAN+U single point with Bader charges (32 atoms, 90 k-points, spin-polarised): 2.5 min on 16 vCPUs (Intel Xeon)."]}}